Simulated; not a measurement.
{"title": "Electromigration: the electrons' wind on Si as it jumps into a vacancy of Mo5Si3", "method": "Plane-wave PAW DFT, at 570 eV with a Fermi–Dirac smearing of 0.1 eV and no spin–orbit coupling, in a cell of 128 sites at the cold lattice. r²SCAN relaxed this named jump's ends, from shaken starts, and its path, by a nudged elastic band of five images that also tried three routes to the side, and searched its start and top for lower electronic states. Other routes through the crystal weren't searched here. On a spline through that band, and with no further relaxation, 11 images (half of them by symmetry) gave self-consistent Hamiltonians on 4×4×4 k-points, which the program projected on s, p and d orbitals on 2×2×2. The highest energy is that of a parabola through the top three. The wind is from our own script, and not from that program. It sets each Hamiltonian into the infinite crystal, solves for the scattered waves at the Fermi level (broadened by 0.06 eV) to all orders, fills them as a current would with one relaxation time for all, and sums their work on the atom and its yielding neighbours. Between images it interpolates the Hamiltonians by a cubic, and takes more points of that wherever the force peaks. PBEsol, RPBE and LAK take the same path, scaled to each one's own volume of the crystal, and start from the same spin state. This is a jump in the bulk, whereas atoms in a thin line mostly move along its boundaries and faces. LAK's energies aren't given.", "our tests": "From cells of 64 sites to ones of 108 or 125, r²SCAN's K changed by 1 to 11% for the own atoms of Al, Cu and Mo, by 9 µΩ·cm (over half of a value near zero) for Rh's, and by 40% for Ni in NiAl. From about 100 sites to twice as many, it changed by 7% for that jump and by 4% for one of Al in CuAl2. Twice as many images changed it by 2% or less for Mn in Cu and Nb in Al3Nb, by 3 and 12 µΩ·cm (17% and nearly all, of values near zero) for Ir in IrAl and Rh in RhSi, and by 6 to 48% for Co in Cu, Rh, Ir, W and Co2Si, whose electronic state seems to switch on the way. A band of 11 images changed it by at most 5% in five crooked jumps, and twice the broadening raised Mo's by 11%. On unrelaxed jumps in PBEsol, a rough second route through the program's own linear response gave the force at the top within about 15% in Cu and Al and 35% in Mo. The single relaxation time is untested, and matters most where electrons and holes nearly cancel.", "lab check": "This method missed its lab check. Against 14 firmly measured effective charges times resistivities, nearly all in noble or simple metals, the main method had the wrong sign in 1 (sodium, whose cold cell distorted), and erred by a factor of 1.7 on average, with a wrong sign counted as tenfold. Against 14 less certain ones it had the wrong sign in 4, and the factor was 3.3. In transition metals its sign was wrong in 3 of 4. Most measurements include the direct force, and laboratories differ severalfold. We found none for Ru, Mo, Rh, Ir, W or a compound.", "host": {"formula": "Mo5Si3", "structure": "W5Si3 type", "space group": "I4/mcm (140)", "a, b and c in r²SCAN, Å": [9.641, 9.641, 4.896]}, "jump": {"sites": "from the Si site 8h to another", "length, Å": 3.33, "in units of a, b and c": [0.17, -0.17, -0.5], "its path, in r²SCAN": "With its copies this jump leads only along chains. By itself it then carries matter only that way, so K along the jump needn't be that of the drift."}, "result": {"about": "K is the current's work over the whole jump, divided by the jump's length, the charge e and the current density. It's negative where the atom is pushed along the electrons' flow, towards the anode, and K over the metal's resistivity is the wind's part of this jump's effective charge Z*. The field's direct force isn't in it. An element's measured Z* combines all the jumps that carry it through the crystal, and a solute's also has the flow of vacancies around it.", "the wind's coefficient K, in µΩ·cm, for a current along the jump": {"r²SCAN": -18, "PBEsol": -33, "RPBE": -27, "LAK": 1}, "K with the Fermi level 0.05 eV lower and higher, in r²SCAN": [-52, 4], "direction": "The direction is uncertain, as a value lies within 20 µΩ·cm of zero or changes sign with the Fermi level. K's real sign may be the opposite, since this method often had the wrong sign against the few, uncertain measurements in transition metals.", "K for other currents, over the jump's length in their direction, in r²SCAN": {"along c": 55, "across c": -104}, "the size of its mean force at 10 MA/cm², in r²SCAN, eV/µm": 0.018, "the highest energy over the start, with no current, eV": {"r²SCAN": 3.0, "PBEsol": 3.02, "RPBE": 2.76}, "rates": {"about": "The common logarithm of (kT/h) exp(−E/kT), per second, for this jump once the vacancy is there, with the highest energy as E. The prefactor is assumed, so it may be a power of ten or two off. In our tests, larger cells changed such barriers by up to 7%, or by up to about 2.5 powers of ten at 105 °C.", "105 °C": {"r²SCAN": -27.1, "PBEsol": -27.4, "RPBE": -23.9}, "400 °C": {"r²SCAN": -9.3, "PBEsol": -9.5, "RPBE": -7.5}}}, "along the path, in r²SCAN": {"the atom's progress along the jump at each image, Å": [0.04, 0.31, 0.61, 0.96, 1.31, 1.66, 2.02, 2.37, 2.72, 3.02, 3.29], "energy at each image, eV": [0.0, 0.22, 0.81, 1.75, 2.65, 3.0, 2.65, 1.75, 0.81, 0.22, 0.0], "K in each stretch between images, µΩ·cm": [-42, -15, 16, 6, -62, -62, 6, 15, -15, -42], "its nearest atoms in r²SCAN, Å": {"at the start": ["2 Mo at 2.53", "2 Mo at 2.57", "1 Mo at 2.60", "1 Mo at 2.61", "2 Mo at 2.75", "2 Mo at 2.83"], "at the top": ["4 Mo at 2.32"]}, "the whole defect's resistivity, µΩ·cm per at.%": {"by our script, with Ziman's formula, along the jump": {"at the start": 23.4, "at the middle image": 65.8}, "at the start, as a mean over directions": {"by that formula": 23.9, "by the program's own solver, in r²SCAN": 24.4}}}, "series": ["The electrons' wind on the host atoms in conductors for wiring"], "structures, in r²SCAN": {"crystal": {"primitive vectors, Å": [[0.0, 0.0, -4.8957], [4.8207, -4.8207, -2.4479], [-4.8207, -4.8207, 2.4479]], "atoms, Å": ["Si 1.6124 -6.4331 -4.8957", "Si -1.6124 -6.4331 -2.4479", "Si 1.6124 -3.2083 -2.4479", "Si -1.6124 -3.2083 0", "Si 0 0 -3.6718", "Si 0 0 -1.2239", "Mo -2.6623 -5.5612 0", "Mo 2.6623 -4.0802 -4.8957", "Mo 0.7405 -7.483 -2.4479", "Mo -0.7405 -2.1584 -2.4479", "Mo 0.7405 -2.1584 -4.8957", "Mo 2.6623 -5.5612 -2.4479", "Mo -2.6623 -4.0802 -2.4479", "Mo -0.7405 -7.483 0", "Mo 0 -4.8207 -3.6718", "Mo 0 -4.8207 -1.2239"], "supercell, in primitive vectors": [[-1, 0, -2], [-1, 2, 0], [1, 1, -1]]}, "the jump's two sites, Å": [[1.6124, -6.4331, -4.8957], [3.2083, -8.029, -7.3436]], "the atom and its nearest at the start, from its first site": ["Si 0.014 -0.014 -0.036", "Mo 2.48 -0.563 0.004", "Mo 0.563 -2.481 0.005", "Mo -2.341 -1.051 -0.004", "Mo 1.051 2.341 -0.004", "Mo -1.62 1.619 -1.222", "Mo -1.604 1.605 1.221", "Mo -0.825 -1.024 -2.448", "Mo 1.022 0.831 -2.447", "Mo 1.049 0.865 2.451", "Mo -0.864 -1.049 2.452", "Si 1.603 -1.603 2.437", "Si 3.199 1.584 -1.228", "Si -1.584 -3.2 -1.228", "Si 3.203 1.605 1.223", "Si -1.605 -3.203 1.223", "Si -3.212 -0.001 -2.449", "Si -0.001 3.215 -2.447", "Si -3.219 -0.002 2.441", "Si 0.002 3.22 2.442", "Mo -1.62 1.62 -3.674"], "the atom and its nearest at the top, from its first site": ["Si 0.798 -0.798 -1.224", "Mo 2.664 -0.536 0.136", "Mo 0.536 -2.665 0.136", "Mo -1.068 -1.06 -2.583", "Mo 1.06 1.069 -2.584", "Mo 3.113 -3.113 -1.247", "Mo -1.517 1.517 -1.201", "Mo 1.006 2.315 0.003", "Mo 0.59 -3.911 -2.451", "Mo 3.912 -0.59 -2.45", "Mo -2.317 -1.006 0.003", "Si 3.203 1.608 -1.224", "Si -1.607 -3.204 -1.224", "Si 1.591 -1.591 2.399", "Si 0.005 -0.005 -4.847", "Mo 1.051 0.886 2.459", "Mo 0.546 -2.482 -4.907", "Mo -0.885 -1.051 2.461", "Mo 2.481 -0.545 -4.909", "Mo -1.518 1.519 1.193", "Mo 3.114 -3.115 -3.641"]}, "run_times": ["r²SCAN relaxation of the perfect crystal (16 atoms): 90 s on 8 vCPUs (Intel Xeon).", "r²SCAN relaxations and nudged elastic band in the DFT code (127 atoms): 3,764 s on 16 vCPUs (AMD EPYC).", "r²SCAN single points along a jump, with their models in local orbitals, in the DFT code (127 atoms): 3,586 s on 32 vCPUs (AMD EPYC 9755).", "PBEsol stresses of the perfect crystal, for its volume, in the DFT code (16 atoms): 232 s on 8 vCPUs (Intel Xeon).", "PBEsol single points along a jump, with their models in local orbitals, in the DFT code (127 atoms): 4,898 s on 32 vCPUs (Intel Xeon).", "RPBE stresses of the perfect crystal, for its volume, in the DFT code (16 atoms): 235 s on 8 vCPUs (Intel Xeon).", "RPBE single points along a jump, with their models in local orbitals, in the DFT code (127 atoms): 1,382 s on 32 vCPUs (AMD EPYC).", "LAK stresses of the perfect crystal, for its volume, in the DFT code (16 atoms): 221 s on 8 vCPUs (AMD EPYC).", "LAK single points along a jump, with their models in local orbitals, in the DFT code (127 atoms): 1,467 s on 32 vCPUs (AMD EPYC).", "r²SCAN residual resistivity in the DFT code (127 atoms): 662 s on 16 vCPUs (Intel Xeon 6975P-C)."]}